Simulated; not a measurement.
{"formula": "AgSbS2", "space_group": "C2/c", "property": "core-level shift in X-ray photoemission", "of": {"line": "Sb 3d", "reference": "antimony, in space group 166"}, "method": {"name": "r²SCAN without spin–orbit coupling, with a core electron taken out of one atom in a supercell of 48 atoms, and the valence electrons relaxed (ΔSCF). Our own script subtracts the reference crystal's result", "program": "VASP 6.6.1, with our DFT code and pydefect 0.10.1 for a charged supercell's images", "known_error": "In our tests on 31 lines of mostly covalent crystals with a gap and no oxygen or halogen, it missed the measured shifts by 0.3 eV on average, usually too high, and by about 0.9 in diamond, AlN and ZnS, while in ionic oxides most shifts were about 1 eV too high."}, "notes": ["The hole leaves the supercell charged. The screening part includes a correction of +0.23 eV for its periodic images, with the electrons' permittivity of 7.6 to 9.5 that our DFT code gives in r²SCAN.", "Counted from the valence band's top, as the known error's measurements of such crystals are too, a shift tells as much of that top as of the atom's charge. Counted from the Fermi level, as most spectra are, the line would lie higher by up to that top's real distance from the conduction band. The top is r²SCAN's, whose error differs between kinds of state, so a small shift between two crystals with unlike tops may be the functional's.", "A positive shift is a higher binding energy than the reference's. The initial-state part is from the level's depth in the ground state, and the screening part is positive where the hole is screened less well than in the reference. Satellites, vibrations and surfaces are left out.", "The level's depth is from the crystal's own cell, and the screening part from two runs of the supercell with the same settings, with the hole and without. There the hole's atom is a species of its own, and the others may have softer PAW files.", "The reference was calculated at its measured structure.", "The remaining notes are on the crystal's structure and ground state.", "r²SCAN puts Cu's and Ag's filled d levels too high, so such a compound's gap is typically 0.6 to 1.1 eV too narrow, and can close."], "caution": "The crystal's structure or ground state is in some doubt; see the notes after the results.", "structure": {"cell": {"a": 12.796, "b": 4.627, "c": 13.274, "beta": 98.65}, "sites": [["Ag", "4a", 0, 0, 0], ["Ag", "4e", 0, 0.4918, 0.25], ["Sb", "8f", 0.2451, 0.0244, 0.8722], ["S", "8f", 0.1087, 0.3075, 0.4142], ["S", "8f", 0.1439, 0.1522, 0.699]], "relaxed_in": "r²SCAN", "starting_structure": "a measured one from the Crystallography Open Database"}, "values": {"binding_energy_from_the_valence_band_top_eV": 528.68, "binding_energy_shift_eV": 0.48, "initial_state_part_eV": -0.33, "screening_part_eV": 0.82, "counted_from": "the valence band's top", "reference_counted_from": "the Fermi level"}, "ground_state": {"method": "r²SCAN", "program": "our DFT code", "energy_above_hull_meV_per_atom": 0, "magnetic_order": "none"}, "notes_on_the_results": {"notes": ["The remaining notes are on the crystal's structure and ground state.", "Learned potentials relaxed some other structures of this formula and put them higher, and DFT didn't calculate them, so one may still be lower."]}, "run_times": {"this_property": ["Our DFT code, r²SCAN DFPT permittivity and Born charges with their ground state (16 atoms, 60 k-points, further k-points of its own for the field's response): 50 s on 16 vCPUs (AMD EPYC).", "pydefect, image-charge correction: 1 s on 4 vCPUs (AMD EPYC).", "Its runs, timed or not, include those on its reference."]}}